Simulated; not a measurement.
{"formula": "Li4AlSbO6", "space_group": "C2", "property": "electric field gradients and quadrupole couplings", "method": {"name": "r²SCAN", "program": "dft", "known_error": "In our tests on 74 crystals, 83 quadrupole couplings of various elements lay typically 10% from the measured ones, and within 25% four times in five, though small ones can be far off."}, "notes": ["The gradients are for atoms at rest. Vzz is the tensor's principal value of largest size. A coupling is the size of eQVzz/h, for the isotope's tabulated quadrupole moment Q (Stone, IAEA, INDC(NDS)-0833, 2021). A site's number counts its element's sites in the structure's order.", "Spin–orbit coupling is left out, which can move the gradients at and beside Sb. In our tests it moved some heavy elements' by next to nothing, and Bi's in Bi₂Se₃ by over half.", "The remaining notes are on the crystal's structure and ground state.", "The gap in r²SCAN is typically 20 to 30% too narrow, by our tests."], "structure": {"cell": {"a": 5.055, "b": 8.755, "c": 5.095, "beta": 109.28}, "sites": [["Li", "2a", 0, 0, 0], ["Li", "2a", 0, 0.3186, 0], ["Li", "2a", 0, 0.6762, 0], ["Li", "2b", 0, 0.1615, 0.5], ["Al", "2b", 0, 0.8297, 0.5], ["Sb", "2b", 0, 0.4953, 0.5], ["O", "4c", 0.2173, 0.6664, 0.728], ["O", "4c", 0.2393, 0.8387, 0.2745], ["O", "4c", 0.2477, 0.9808, 0.7248]], "relaxed_in": "r²SCAN", "starting_structure": "a calculated one from the Open Quantum Materials Database"}, "values": {"sites": {"Li1": {"Vzz_1e21_V_per_m2": -0.052, "asymmetry": 0.33, "isotope": "7Li", "quadrupole_coupling_size_MHz": 0.05, "highest_NQR_line_MHz": 0.026}, "Li2": {"Vzz_1e21_V_per_m2": 0.085, "asymmetry": 0.31, "isotope": "7Li", "quadrupole_coupling_size_MHz": 0.082, "highest_NQR_line_MHz": 0.042}, "Li3": {"Vzz_1e21_V_per_m2": -0.122, "asymmetry": 0.1, "isotope": "7Li", "quadrupole_coupling_size_MHz": 0.118, "highest_NQR_line_MHz": 0.059}, "Li4": {"Vzz_1e21_V_per_m2": -0.028, "asymmetry": 0.64, "isotope": "7Li", "quadrupole_coupling_size_MHz": 0.027, "highest_NQR_line_MHz": 0.014}, "Al": {"Vzz_1e21_V_per_m2": 0.28, "asymmetry": 0.4, "isotope": "27Al", "quadrupole_coupling_size_MHz": 0.989, "highest_NQR_line_MHz": 0.288}, "Sb": {"Vzz_1e21_V_per_m2": 2.91, "asymmetry": 0.72, "Vzz_axis": "at 51° to its shortest bond (to O)", "isotope": "121Sb", "quadrupole_coupling_size_MHz": 38.3, "highest_NQR_line_MHz": 10.6}, "O1": {"Vzz_1e21_V_per_m2": 6.63, "asymmetry": 0.57, "isotope": "17O", "quadrupole_coupling_size_MHz": 4.1, "highest_NQR_line_MHz": 1.16}, "O2": {"Vzz_1e21_V_per_m2": 6.7, "asymmetry": 0.49, "isotope": "17O", "quadrupole_coupling_size_MHz": 4.15, "highest_NQR_line_MHz": 1.19}, "O3": {"Vzz_1e21_V_per_m2": 7.0, "asymmetry": 0.46, "isotope": "17O", "quadrupole_coupling_size_MHz": 4.34, "highest_NQR_line_MHz": 1.25}}}, "ground_state": {"method": "r²SCAN", "program": "dft", "energy_above_hull_meV_per_atom": 0, "magnetic_order": "none"}, "notes_on_the_results": {"notes": ["By Löwdin's projections, Sb's p orbital along the axis of Vzz holds 0.62 electrons, and the two across it 0.61 each on average. These counts move charge from anions to cations, so they compare only between sites with like neighbours, and to about 0.03 electron. In our tests an imbalance of under 0.2 electron followed the gradient poorly."]}, "run_times": {"this_property": ["r²SCAN single point with electric field gradients (12 atoms, 360 k-points): 29 s on 4 vCPUs (Intel Xeon).", "r²SCAN single point (12 atoms, 360 k-points): 35 s on 4 vCPUs (Intel Xeon).", "Together these used 4.3 vCPU-minutes."]}}